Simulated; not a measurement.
{"formula": "KMo3O9", "space_group": "C2/m", "property": "the gap's shift by zero-point motion and by warming, and its slope", "method": {"name": "the gap with temperature, starting from the crystal as relaxed in r²SCAN", "program": "VASP 6.6.1; our DFT code; the learned potential PET-OMAD", "settings": {"functional": "r2SCAN"}, "run_in": "r²SCAN", "in_general": "Second-order perturbation theory (Allen, Heine and Cardona, non-adiabatic) shifts the ground state's band edges by PBEsol's or r²SCAN's harmonic phonons, corrected for long polar waves. Thermal expansion comes from a learned potential, which relaxes the crystal itself, and its effect from the ground state's method. Anharmonicity, spin–orbit coupling and excitons are omitted. PBE's zero-point shifts mostly lie within 25% of measured ones (Miglio and others, 2020), and slopes are usually too gentle. A run that names no functional takes r²SCAN where the tool allows that for the crystal, and otherwise PBEsol. In our tests on 15 crystals, r²SCAN's zero-point shifts were 40% over measured ones at the median. PBEsol's shifts are ABINIT's or Quantum ESPRESSO 7.5's, with our own pseudopotentials. r²SCAN's are VASP's, from displaced supercells. Our scripts join the sums and work out α, the expansion, supercells' force constants and, outside ABINIT, the longest waves."}, "values": {"zero-point_shift_of_the_gap_with_r²SCAN's_phonons_in_meV": null, "shift_of_the_gap_at_300_K_from_the_static_crystal's_with_r²SCAN's_phonons_in_meV": null, "change_of_the_gap_with_temperature_near_300_K_with_r²SCAN's_phonons_in_meV/K": null, "change_of_the_gap_with_temperature_near_300_K_at_a_fixed_lattice_with_r²SCAN's_phonons_in_meV/K": null, "zero-point_shift_of_the_gap_at_a_fixed_lattice_with_r²SCAN's_phonons_in_meV": null, "shift_of_the_gap_at_300_K_at_a_fixed_lattice_with_r²SCAN's_phonons_in_meV": null, "band_gap_at_300_K_with_r²SCAN's_phonons_in_eV": null, "Fröhlich_coupling_α_of_the_more_strongly_coupled_carrier_with_r²SCAN's_phonons": null}, "structure": {"cell": {"a": 14.605, "b": 7.658, "c": 6.397, "beta": 92.57}, "sites": [["K", "4i", 0.1896, 0, 0.8379], ["Mo", "4i", 0.3765, 0, 0.3617], ["Mo", "8j", 0.0602, 0.2402, 0.2663], ["O", "4g", 0, 0.2408, 0], ["O", "4i", 0.0384, 0, 0.2955], ["O", "4i", 0.2755, 0, 0.4841], ["O", "4i", 0.3481, 0, 0.1012], ["O", "4i", 0.461, 0, 0.6951], ["O", "8j", 0.0829, 0.2632, 0.5865], ["O", "8j", 0.17, 0.2373, 0.1988]], "relaxed_in": "r²SCAN", "starting_structure": "a measured one from the Crystallography Open Database"}, "notes_on_the_results": {"notes": ["The gap with temperature, by the non-adiabatic theory of Allen, Heine and Cardona in VASP, with r²SCAN's electrons and harmonic phonons in the ground state's own cell: no result. In r²SCAN a phonon branch is imaginary or nearly so between the wave vectors that were calculated. Either the crystal is close to a distortion or the interpolation fails, and harmonic averages can't be trusted. A second run, in a wider supercell, could outlast the 20 hours that a run is given here."]}, "run_times": {"this_calculation": ["Our DFT code, r²SCAN single point (26 atoms, 120 k-points): 11 s on 16 vCPUs (Intel Xeon).", "Our DFT code, r²SCAN DFPT permittivity and Born charges with their ground state (26 atoms, 120 k-points, further k-points of its own for the field's response): 6.5 min on 16 vCPUs (AMD EPYC).", "The learned potential PET-OMAD, relaxation, and quasi-harmonic phonons in supercells (26-atom unit cell): 3.5 min on 16 vCPUs (AMD EPYC)."]}}